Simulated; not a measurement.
{"formula": "Na2LiY3Se6", "space_group": "C2/m", "property": "relaxed structure and formation energy", "method": {"name": "r²SCAN+rVV10", "program": "dft"}, "notes": ["A learned potential took the relaxation's first steps, and DFT finished it. No distortion of lower symmetry was looked for, except any that an order of spins or orbitals brings, so the crystal may be unstable against one.", "The hull is built from a list of measured and predicted phases of these elements, in the same method. Most of those were relaxed by a learned potential and then loosely by DFT, which in a few left the potential's cell as it was.", "In our tests the cohesive energies of 22 transition metals missed by 0.4 eV per atom on average, and a compound carries its elements' errors in proportion.", "A label such as Y1 counts that element's sites, in the structure's order.", "Our list of phases has no other structure of this formula, so none was compared.", "The gap in r²SCAN+rVV10 is typically 20 to 30% too narrow, by our tests."], "values": {"formation_energy_eV_per_atom": -1.978, "energy_above_hull_meV_per_atom": 7, "cohesive_energy_eV_per_atom": 4.74, "band_gap_eV": 2.16, "gap_is_direct": false, "least_direct_gap_eV": 2.63, "density_g_per_cm3": 4.49, "volume_Å3_per_atom": 24.43, "magnetic_order": "none", "dimensions_of_bonding": 3, "is_polar": false, "nearest_neighbours_Å": {"Y–Se": 2.85, "Li–Se": 2.92, "Na–Se": 2.95}, "neighbours": {"Na": "6 Se (2 at 2.95 and 4 at 2.96 Å) [NaSe₆ octahedron]", "Li": "6 Se at 2.92 Å [LiSe₆ octahedron]", "Y1": "6 Se (4 at 2.85 and 2 at 2.89 Å) [YSe₆ octahedron]", "Y2": "6 Se (4 at 2.85 and 2 at 2.88 Å) [YSe₆ octahedron]", "Se1": "3 Y (2 at 2.85 and 1 at 2.89 Å), 1 Li at 2.92 Å and 2 Na at 2.95 Å", "Se2": "3 Y (2 at 2.85 and 1 at 2.88 Å), 1 Li at 2.92 Å and 2 Na at 2.96 Å"}, "lowest_mixture_of_other_formulas": [{"formula": "NaYSe2", "space_group": "R-3m", "share_of_atoms": 0.667, "formation_energy_eV_per_atom": -1.995, "structure_is_from": "the Materials Project"}, {"formula": "LiYSe2", "space_group": "R-3m", "share_of_atoms": 0.333, "formation_energy_eV_per_atom": -1.964, "structure_is_from": "the Materials Project"}], "energy_above_that_mixture_meV_per_atom": 7}, "structure": {"cell": {"a": 7.092, "b": 12.287, "c": 7.132, "beta": 109.36}, "sites": [["Na", "4g", 0, 0.3337, 0], ["Li", "2a", 0, 0, 0], ["Y", "2d", 0, 0.5, 0.5], ["Y", "4h", 0, 0.1672, 0.5], ["Se", "4i", 0.2419, 0, 0.7395], ["Se", "8j", 0.2487, 0.3355, 0.7394]], "relaxed_in": "r²SCAN+rVV10", "before_relaxation": {"source": "a calculated one from the Alexandria database", "space_group": "C2/m", "cell": {"a": 7.151, "b": 12.386, "c": 7.248, "beta": 109.19}, "sites": [["Na", "4g", 0, 0.3339, 0], ["Li", "2a", 0, 0, 0], ["Y", "2d", 0, 0.5, 0.5], ["Y", "4h", 0, 0.1673, 0.5], ["Se", "4i", 0.2403, 0, 0.737], ["Se", "8j", 0.2482, 0.3359, 0.737]]}}, "notes_on_the_results": {"notes": ["Through its 6 Se, Na shares edges with 3 Na, 3 Li and 6 Y, and corners with 6 Y. Through its 6 Se, Li shares edges with 6 Na and 6 Y, and corners with 6 Y. Through its 6 Se, each Y shares edges with 4 Na, 2 Li and 6 Y, and corners with 4 Na and 2 Li.", "The formation energy is relative to bcc Na, bcc Li, hcp Y (ferromagnetic in r²SCAN+rVV10, unlike the real metal; the moments lower that metal by about 40 meV per Y atom) and trigonal Se.", "No moments survive from a start with parallel spins.", "The band gap is indirect, from Γ to the zone-boundary point k = (0.5, 0.5, −0.5). The least direct gap lies at a point near k = (0.01, 0.77, −0.01). Here k is in the reciprocal axes of the conventional cell."], "on_the_method": {"known_error": "On compounds with a large volume per atom in our tests, it missed measured formation enthalpies by 0.06 eV per atom and volumes by 1.7% on average. Its competing phases and elements may have used any of our builds. Put on one zero, their energies agreed within 0.13 meV per atom in nine of ten, but about one magnetic run in fifty ended in another state."}}, "run_times": {"relaxation_and_ground_state": ["The learned potential PET-MAD, first guess at the structure, which DFT may not use (12 atoms): 17 s on 4 vCPUs (Intel Xeon).", "r²SCAN+rVV10 single point (12 atoms, 32 k-points, spin-polarised): 13 s on 4 vCPUs (Intel Xeon).", "r²SCAN+rVV10 single point (12 atoms, 135 k-points): 8 s on 16 vCPUs (Intel Xeon).", "r²SCAN+rVV10 relaxation (12 atoms, 32 k-points, 6 steps): 6 s on 16 vCPUs (AMD EPYC).", "r²SCAN+rVV10 single point with band energies, 2 runs (12 atoms, 36 k-points): 5 s (bands at 48 k-points) and 10 s (bands at 79 k-points) on 16 vCPUs.", "r²SCAN+rVV10 single point with band energies (12 atoms, 36 k-points, bands at 15 k-points): 6 s on 4 vCPUs (AMD EPYC).", "Together these used 10 vCPU-minutes."]}}